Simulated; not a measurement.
{"formula": "Ba2IrTaO6", "space_group": "Fm-3m", "property": "Mössbauer parameters", "of": {"nucleus": "193Ir"}, "method": {"name": "r²SCAN", "program": "dft", "known_error": "In our tests its isomer shifts missed 7 measured ones by 0.12 mm/s on average, of a range of 2.5, but none was in an alloy."}, "notes": ["The parameters are for atoms at rest. They are calculated with harder PAW data than usual. Velocities are for the γ ray of 73 keV.", "The isomer shift is against Ir metal, from the density at the nucleus by a straight line that is fitted to the measured shifts of 7 sites. So few sites make the known error itself unsure, and five of them are complex ions, which we calculated in salts of our own choice.", "The values leave out spin–orbit coupling.", "The remaining notes are on the crystal's structure and ground state.", "In our tests on compounds of Rh, Ir, Pd, Pt or Au with oxygen or a halogen, the gap in r²SCAN was typically 30 to 50% narrower than HSE06's, which may itself be too wide.", "With spin–orbit coupling a gap in r²SCAN is usually too narrow, so it needn't be nearer the real one than the gap without."], "structure": {"cell": {"a": 8.116}, "sites": [["Ba", "8c", 0.25, 0.25, 0.25], ["Ir", "4a", 0, 0, 0], ["Ta", "4b", 0.5, 0.5, 0.5], ["O", "24e", 0.255, 0, 0]], "relaxed_in": "r²SCAN", "starting_structure": "a calculated one from the Alexandria database"}, "values": {"sites": {"Ir": {"isomer_shift_mm_per_s": -2.25, "quadrupole_splitting_mm_per_s": 0}}}, "ground_state": {"method": "r²SCAN", "program": "dft", "energy_above_hull_meV_per_atom": 16, "magnetic_order": "none"}, "notes_on_the_results": {"notes": ["By Löwdin's projections, Ir's d orbitals hold 7.27 electrons. These counts move charge from anions to cations, so they compare only between sites with like neighbours, and to about 0.03 electron."]}, "run_times": {"this_property": ["r²SCAN single point with electric field gradients (10 atoms, 7×7×7 k-mesh, 800 eV cutoff): 13 s on 4 vCPUs (AMD EPYC).", "r²SCAN single point (10 atoms, 7×7×7 k-mesh): 7 s on 4 vCPUs (AMD EPYC).", "Together these used 80 vCPU-seconds."]}}